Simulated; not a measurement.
{"formula": "Na3SmTm2O6", "space_group": "C2/m", "property": "refractive index and optical absorption", "method": {"name": "r²SCAN by independent particles, moved to HSE06's gap, without excitons, local fields, phonons or spin–orbit coupling", "program": "our DFT code", "known_error": "We have no test with 4f electrons held in the core, and in our tests on 54 other crystals with direct gaps over 1.2 eV, it missed the refractive index measured below the gap by 3% on average."}, "notes": ["The 4f electrons of Sm and Tm are held in the core, so every transition from or to them is missing, and the real crystal can absorb light below these onsets.", "The remaining notes are on the crystal's structure and ground state.", "Sm and Tm are calculated as trivalent, with their 4f electrons held in the core, so those moments and levels are left out. Their PAW files are pslibrary's, regenerated with an added f projector that was set by agreement with VASP.", "Sm's empty 4f level may really lie below the conduction band, and narrow the gap. Tm's empty 4f level may really lie below the conduction band, and narrow the gap.", "The gap in r²SCAN is usually too narrow, unless a real 4f level lies inside it."], "structure": {"cell": {"a": 5.874, "b": 10.178, "c": 5.833, "beta": 109.56}, "sites": [["Na", "2a", 0, 0, 0], ["Na", "4g", 0, 0.3292, 0], ["Sm", "2d", 0, 0.5, 0.5], ["Tm", "4h", 0, 0.1666, 0.5], ["O", "4i", 0.2256, 0, 0.7132], ["O", "8j", 0.243, 0.3274, 0.7117]], "relaxed_in": "r²SCAN", "starting_structure": "a calculated one from the Alexandria database"}, "values": {"refractive_index_at_long_wavelengths": 1.82, "electronic_permittivity": 3.3, "refractive_index_at_589_nm": 1.84, "refractive_index_at_589_nm_by_polarisation": {"perpendicular to the ab plane": 1.78, "along a": 1.88, "along b": 1.88}, "birefringence_at_long_wavelengths": 0.094, "birefringence_at_589_nm": 0.101, "abbe_number": 41, "onset_of_direct_absorption_at_1_per_μm_eV": 5.79, "onset_above_band_gap_eV": 0.0, "onset_of_direct_absorption_at_10_per_μm_eV": 6.26, "direct_absorption_at_589_nm_per_μm": 0, "efficiency_of_an_ideal_solar_cell_0.5_μm_thick_by_direct_absorption_percent": 0.0}, "ground_state": {"method": "r²SCAN", "program": "our DFT code", "energy_above_hull_meV_per_atom": 19, "magnetic_order_without_4f_moments": "none"}, "notes_on_the_results": {"notes": ["Every transition is moved up by 0.88 eV, which makes the least direct gap 5.79 eV, as in HSE06. That is also its band gap.", "The transition across r²SCAN's least direct gap, at Γ, is allowed: its Kane energy 2|p|²/m is 5.49 eV, as a mean over polarisations. That is summed over the 2 transitions within about 0.03 eV of the lowest. Another strong transition lies only 0.10 eV higher, and isn't counted.", "Some polarisation reaches 1 per μm at 5.79 eV, and at 5.88 eV all of them do, a spread of 0.09 eV. The first polarisation lies along b and the last perpendicular to the ab plane, 90° apart.", "Up to 13 eV, the mean ε₂, smoothed by 0.1 eV, has 5 peaks, of which the lowest in energy and the most prominent are 3.9 at 7.0 eV, 4.3 at 9.0 eV, 3.1 at 11.8 eV and 4.1 at 12.8 eV.", "The onsets share the error of HSE06's gap. In our tests on crystals other than halides to which it gave 4 to 6 eV, HSE06 missed 14 measured band gaps by 0.4 eV on average, nearly always too narrow, and 28 edges of absorption by as much, either way."]}, "run_times": {"this_property": ["Our DFT code, HSE06 single point with band energies (12 atoms, 36 k-points, bands at 5 k-points): 75 s on 16 vCPUs (Intel Xeon).", "Our DFT code, r²SCAN single point with independent-particle optics (12 atoms, 5×5×5 k-mesh, 99 bands, k·p interpolation between the k-points): 47 s on 4 vCPUs (Intel Xeon).", "Our DFT code, r²SCAN single point with independent-particle optics (12 atoms, 5×5×5 k-mesh, 1 k-point for the optics, 38 empty bands): 15 s on 4 vCPUs (Intel Xeon).", "Together these used 24 vCPU-minutes."]}}